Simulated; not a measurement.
{"formula": "GdTe3", "space_group": "Cmcm", "property": "altermagnetism and spin splitting", "method": {"name": "r²SCAN+rVV10", "program": "dft", "known_error": "Its classing of a given order agreed with a second analysis for all 137 antiferromagnets in our tests, so it is as sure as the calculated order and structure."}, "notes": ["These values belong to the calculated collinear order, which may well not be the real one, and another order would have others.", "In the calculated order, spins are opposed in all of the Gd–Gd pairs at 4.29 Å and in none at 4.37 Å. The real crystal's pattern can be another.", "The values leave out spin–orbit coupling."], "caution": "The crystal's structure or ground state is in some doubt; see the notes after the results.", "structure": {"cell": {"a": 4.293, "b": 25.854, "c": 4.368}, "sites": [["Gd", "4c", 0, 0.17, 0.25], ["Te", "4c", 0, 0.2946, 0.25], ["Te", "4c", 0, 0.5725, 0.25], ["Te", "4c", 0, 0.9273, 0.25]], "relaxed_in": "r²SCAN+rVV10", "starting_structure": "a calculated one from the Open Quantum Materials Database"}, "values": {"is_altermagnet": false, "largest_spin_moment_within_a_sphere_μB": 7.07}, "ground_state": {"method": "r²SCAN+rVV10", "program": "dft", "energy_above_hull_meV_per_atom": 0, "magnetic_order": "antiferromagnetic"}, "notes_on_the_results": {"notes": ["It isn't an altermagnet, since a translation takes one spin's atoms to the other's, which makes the two spins' bands the same at every k-point. None of the orders that were searched is one.", "The remaining notes are on the crystal's structure and ground state.", "r²SCAN+rVV10 can choose the wrong magnetic order in a metal."]}}